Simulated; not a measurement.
{"formula": "CuPd4Se8", "space_group": "R-3m", "property": "relaxed structure and formation energy", "method": {"name": "r²SCAN", "program": "dft", "known_error": "On compounds other than oxides and halides in our tests, it missed measured formation enthalpies by 0.06 eV per atom and volumes by 1.6% on average. Its competing phases and elements may have used any of our builds. Put on one zero, their energies agreed within 0.13 meV per atom in nine of ten, but about one magnetic run in fifty ended in another state."}, "notes": ["A learned potential took the relaxation's first steps, and DFT finished it. No distortion of lower symmetry was looked for, except any that an order of spins or orbitals brings, so the crystal may be unstable against one.", "The hull is built from a list of measured and predicted phases of these elements, in the same method. Most of those were relaxed by a learned potential and then loosely by DFT, which in a few left the potential's cell as it was.", "In our tests the cohesive energies of 22 transition metals missed by 0.4 eV per atom on average, and a compound carries its elements' errors in proportion.", "The states at the Fermi level are averaged over about 0.1 eV.", "A label such as Pd1 counts that element's sites, in the structure's order.", "The formation energy is relative to fcc Cu, fcc Pd (ferromagnetic in r²SCAN, unlike the real metal; the moments lower that metal by about 10 meV per Pd atom) and trigonal Se.", "Our list of phases has no other structure of this formula, so none was compared."], "structure": {"cell": {"a": 7.382, "c": 17.778}, "sites": [["Cu", "3a", 0, 0, 0], ["Pd", "3b", 0, 0, 0.5], ["Pd", "9d", 0.5, 0, 0.5], ["Se", "6c", 0, 0, 0.242], ["Se", "18h", 0.1602, 0.8398, 0.0893]], "relaxed_in": "r²SCAN", "before_relaxation": {"source": "a calculated one from the Alexandria database", "space_group": "R-3m", "cell": {"a": 7.479, "c": 17.929}, "sites": [["Cu", "3a", 0, 0, 0], ["Pd", "3b", 0, 0, 0.5], ["Pd", "9d", 0.5, 0, 0.5], ["Se", "6c", 0, 0, 0.2408], ["Se", "18h", 0.1602, 0.8398, 0.0904]]}}, "values": {"formation_energy_eV_per_atom": -0.265, "energy_above_hull_meV_per_atom": 52, "cohesive_energy_eV_per_atom": 3.38, "band_gap_eV": 0.0, "states_at_fermi_level_per_eV_per_atom": 0.3, "unenhanced_sommerfeld_coefficient_mJ_per_K2_per_mol_of_atoms": 0.7, "density_g_per_cm3": 6.66, "volume_Å3_per_atom": 21.51, "magnetic_order": "none", "dimensions_of_bonding": 3, "is_polar": false, "nearest_neighbours_Å": {"Pd–Se": 2.5, "Cu–Se": 2.59}, "neighbours": {"Cu": "6 Se at 2.59 Å [CuSe₆ octahedron, angles 86 to 94°]", "Pd1": "6 Se at 2.61 Å [PdSe₆ octahedron, angles 85 to 95°]", "Pd2": "6 Se (4 at 2.50 and 2 at 2.52 Å) [PdSe₆ octahedron, angles 85 to 95°]", "Se1": "3 Pd at 2.52 Å", "Se2": "3 Pd (2 at 2.50 and 1 at 2.61 Å) and 1 Cu at 2.59 Å"}, "shortest_distances_of_other_pairs_Å": {"Cu–Pd": 3.65, "Pd–Pd": 3.69}, "lowest_mixture_of_other_formulas": [{"formula": "PdSe2", "space_group": "Pbca", "share_of_atoms": 0.692, "formation_energy_eV_per_atom": -0.325, "structure_is_from": "the Materials Project"}, {"formula": "CuSe", "space_group": "P-3m1", "share_of_atoms": 0.154, "formation_energy_eV_per_atom": -0.203, "structure_is_from": "our own calculations"}, {"formula": "PdSe", "space_group": "P4_2/m", "share_of_atoms": 0.154, "formation_energy_eV_per_atom": -0.389, "structure_is_from": "the Materials Project"}], "energy_above_that_mixture_meV_per_atom": 52}, "notes_on_the_results": {"notes": ["Through its 6 Se, Cu shares edges with 6 Pd, and corners with 6 Pd. Through its 6 Se, Pd1 shares edges with 6 Pd, and corners with 6 Cu. Through its 6 Se, Pd2 shares edges with 2 Cu and 6 Pd.", "No lower state came from starting with parallel or opposed spins."]}, "run_times": {"relaxation_and_ground_state": ["The learned potential PET-MAD, first guess at the structure, which DFT may not use (13 atoms): 11 s on 4 vCPUs (AMD EPYC).", "r²SCAN single point, 7 runs (13 atoms): from 16 s (5×5×5 k-mesh, light settings) to 51 s (7×7×7 k-mesh) on 4 vCPUs (Intel Xeon), summing to 3.7 min.", "r²SCAN single point, 3 runs (26 atoms, 64 k-points, spin-polarised, light settings): 19 to 43 s each on 16 vCPUs (Intel Xeon), summing to 99 s.", "r²SCAN relaxation (13 atoms, 5×5×5 k-mesh, 5 steps): 8 s on 16 vCPUs (AMD EPYC).", "r²SCAN single point with band energies (13 atoms, 196 k-points, bands at 101 k-points): 21 s on 16 vCPUs (Intel Xeon).", "Together these used 50 vCPU-minutes."]}}